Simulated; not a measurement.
{"formula": "Fe2V3P6O24Te", "space_group": "P1", "property": "orbital make-up of the electronic states", "method": {"name": "r²SCAN+U (U = 2.5 eV on Fe and 1 eV on V), with Löwdin's projections of the states", "program": "our DFT code", "known_error": "In our tests on eleven compounds of Cr to Ni, VASP's U, which acts on other orbitals than our DFT code's, gave the d states 1 to 9 points more of the valence edge, in one made the lowest empty state another band's, and moved the d states' centre up by up to 0.4 eV and the anion's p down by up to 0.6 in the five where those were compared, while another choice of orbitals often changes a share by 10 to 60% of itself."}, "notes": ["Our DFT code projects the states on free atoms' orbitals, made orthogonal by Löwdin's method, and our own script averages over energy, so counts and shares are approximate.", "A shell's centre is the mean energy of the middle 80% of its filled states, over all its element's atoms, and its marks are the means around their 10% and 90% points. Its count includes its share of the bonds, so a formally empty shell has one too.", "Energies are from the valence-band top, and states are counted down to −12 eV, or −17 for Te 5s. A shell may have gaps between its marks, so its centre is a mean and needn't be a level. Weight in a distant band can pull a mark far out, and the centre too.", "The U lowers the filled states of the shell that it acts on and raises the empty ones, so these figures depend on its size.", "The shares of the highest filled and the lowest empty state are means over any states that are degenerate with them. Those within 0.3 eV can differ, since a flatter band nearby can outweigh that state.", "The rest of the states lies in shells that aren't named, such as most elements' outer s, or in no orbital, as between the atoms. Most metals' empty p shells aren't projected on, so their neighbours' counts and shares take in part of that weight.", "These states are calculated without spin–orbit coupling, which would split Te 5p.", "The remaining notes are on the crystal's structure and ground state.", "In our tests on oxides, the gap in r²SCAN with a U missed measured ones by 0.5 eV on average, and was about as often too wide as too narrow.", "r²SCAN+U can choose the wrong magnetic order, or give one to a crystal that really has none.", "With a U, an order of the d orbitals can distort a crystal far more than it really does."], "caution": "Some of these results are doubtful; see the notes after them.", "values": {"filled_shells": {"Fe 3d": {"electrons_per_atom": 6.1, "centre_eV": -3.86, "lower_mark_eV": -6.4, "upper_mark_eV": -0.9}, "V 3d": {"electrons_per_atom": 3.0, "centre_eV": -2.98, "lower_mark_eV": -7.8, "upper_mark_eV": -0.1}, "P 3p": {"electrons_per_atom": 1.0, "centre_eV": -6.73, "lower_mark_eV": -8.2, "upper_mark_eV": -3.9}, "O 2p": {"electrons_per_atom": 5.0, "centre_eV": -4.56, "lower_mark_eV": -8.2, "upper_mark_eV": -2.1}, "Te 5s": {"electrons_per_atom": 1.7, "centre_eV": -9.73, "lower_mark_eV": -13.2, "upper_mark_eV": -1.1}, "Te 5p": {"electrons_per_atom": 1.7, "centre_eV": -7.28, "lower_mark_eV": -10.1, "upper_mark_eV": -3.7}}, "shares_within_0.3_eV_of_the_valence_band_top_percent": {"V 3d": 73, "O 2p": 22, "P 3p": 1, "Fe 3d": 1, "the rest": 3}, "shares_within_0.3_eV_of_the_conduction_band_bottom_percent": {"V 3d": 74, "O 2p": 21, "P 3p": 1, "the rest": 3}, "shares_of_the_highest_filled_state_percent": {"V 3d": 72, "O 2p": 24, "P 3p": 1, "the rest": 2}, "shares_of_the_lowest_empty_state_percent": {"V 3d": 75, "O 2p": 20, "P 3p": 1, "Te 5p": 1, "the rest": 3}}, "structure": {"cell": {"a": 8.424, "b": 8.489, "c": 8.495, "alpha": 61.22, "beta": 61.69, "gamma": 61.45}, "sites": [["Fe", "1a", 0, 0, 0], ["Fe", "1a", 0.5001, 0.4968, 0.5061], ["V", "1a", 0.3526, 0.3571, 0.3559], ["V", "1a", 0.6481, 0.6493, 0.6476], ["V", "1a", 0.8607, 0.8618, 0.8611], ["P", "1a", 0.0502, 0.465, 0.7493], ["P", "1a", 0.2543, 0.9435, 0.558], ["P", "1a", 0.4608, 0.7492, 0.0476], ["P", "1a", 0.5544, 0.2539, 0.9394], ["P", "1a", 0.7506, 0.0487, 0.4608], ["P", "1a", 0.9379, 0.5537, 0.2562], ["O", "1a", 0.016, 0.6177, 0.815], ["O", "1a", 0.0539, 0.2673, 0.9157], ["O", "1a", 0.0967, 0.9389, 0.7502], ["O", "1a", 0.1036, 0.4833, 0.3244], ["O", "1a", 0.1904, 0.9432, 0.417], ["O", "1a", 0.2442, 0.4384, 0.5929], ["O", "1a", 0.2609, 0.9148, 0.0552], ["O", "1a", 0.3187, 0.1096, 0.4911], ["O", "1a", 0.4178, 0.7509, 0.5864], ["O", "1a", 0.4204, 0.1944, 0.9214], ["O", "1a", 0.4312, 0.5886, 0.2386], ["O", "1a", 0.4735, 0.3139, 0.1092], ["O", "1a", 0.5052, 0.6909, 0.8824], ["O", "1a", 0.5908, 0.4182, 0.7495], ["O", "1a", 0.5919, 0.2412, 0.4329], ["O", "1a", 0.6137, 0.8116, 0.0204], ["O", "1a", 0.6918, 0.886, 0.4981], ["O", "1a", 0.7443, 0.585, 0.416], ["O", "1a", 0.7488, 0.0941, 0.9418], ["O", "1a", 0.8144, 0.0133, 0.6167], ["O", "1a", 0.8881, 0.5087, 0.6841], ["O", "1a", 0.9178, 0.0589, 0.2632], ["O", "1a", 0.9356, 0.4105, 0.1969], ["O", "1a", 0.9416, 0.7437, 0.0939], ["Te", "1a", 0.1522, 0.153, 0.1485]], "relaxed_in": "r²SCAN+U (U = 2.5 eV on Fe and 1 eV on V)", "starting_structure": "a calculated one from the Materials Project"}, "ground_state": {"method": "r²SCAN+U", "program": "our DFT code", "energy_above_hull_meV_per_atom": 49, "magnetic_order": "antiferromagnetic", "kind_of_order_is_decided_in_this_method": false}, "notes_on_the_results": {"notes": ["What a shell has below the lowest energy that is counted, as in the 2s bands of N, O and F, is left out, so its count can be short. That limit may run through a band here, so the marks and centres of Te 5p may depend on it.", "The remaining notes are on the crystal's structure and ground state.", "The crystal's relaxation began in space group R3 with 36 atoms in the primitive cell, and didn't keep that symmetry.", "The magnetic order is undecided, since the lowest states are too close to rank with confidence.", "The electrons with a U may settle in several states, and this is the lowest that a search found in this cell."]}, "run_times": {"this_property": ["Our DFT code, r²SCAN+U single point with density of states (72 atoms, 48 k-points, 256-point k-mesh for the density of states, spin-polarised): 55 min on 16 vCPUs (AMD EPYC)."]}}